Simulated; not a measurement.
{"formula": "RbKPoSe4", "space_group": "Cm", "property": "electric field gradients and quadrupole couplings", "method": {"name": "r²SCAN+rVV10", "program": "dft", "known_error": "In our tests on 74 crystals, 83 quadrupole couplings of various elements lay typically 10% from the measured ones, and within 25% four times in five, though small ones can be far off."}, "notes": ["The gradients are for atoms at rest. Vzz is the tensor's principal value of largest size. A coupling is the size of eQVzz/h, for the isotope's tabulated quadrupole moment Q (Stone, IAEA, INDC(NDS)-0833, 2021). A site's number counts its element's sites in the structure's order.", "Spin–orbit coupling is left out, which can move the gradients at and beside Po. In our tests it moved some heavy elements' by next to nothing, and Bi's in Bi₂Se₃ by over half.", "We haven't compared a gradient at Po with measurement, so the known error doesn't cover it.", "The remaining notes are on the crystal's structure and ground state.", "Nearly all the compounds of Po from which the hull is built are copies of like elements' compounds, so a missing competing phase is likelier than usual."], "caution": "The crystal's structure or ground state is in some doubt; see the notes after the results.", "values": {"sites": {"Rb": {"Vzz_1e21_V_per_m2": -2.36, "asymmetry": 0.77, "isotope": "87Rb", "quadrupole_coupling_size_MHz": 7.63, "highest_NQR_line_MHz": 4.17}, "K": {"Vzz_1e21_V_per_m2": -0.84, "asymmetry": 0.71, "Vzz_axis": "at 37° to its shortest bond (to Se)", "isotope": "39K", "quadrupole_coupling_size_MHz": 1.23, "highest_NQR_line_MHz": 0.663}, "Po": {"Vzz_1e21_V_per_m2": -241, "asymmetry": 0.03}, "Se1": {"Vzz_1e21_V_per_m2": 49.9, "asymmetry": 0.67}, "Se2": {"Vzz_1e21_V_per_m2": 50.5, "asymmetry": 0.7}}}, "structure": {"cell": {"a": 10.792, "b": 8.523, "c": 5.313, "beta": 115.9}, "sites": [["Rb", "2a", 0, 0, 0], ["K", "2a", 0.3508, 0, 0.6491], ["Po", "2a", 0.6757, 0, 0.3229], ["Se", "4b", 0.0882, 0.2569, 0.5892], ["Se", "4b", 0.2634, 0.2541, 0.0608]], "relaxed_in": "r²SCAN+rVV10", "starting_structure": "a guess, made by putting other elements into another crystal's structure, with its cell estimated from like compounds, by learned potentials and a fit to DFT's volumes"}, "ground_state": {"method": "r²SCAN+rVV10", "program": "dft", "energy_above_hull_meV_per_atom": 3, "magnetic_order": "none"}, "notes_on_the_results": {"notes": ["The remaining notes are on the crystal's structure and ground state.", "Spin–orbit coupling narrows the gap in r²SCAN+rVV10 little, if at all. In our tests on such compounds of Pb, Bi or Po, that gap was typically 20 to 30% narrower than HSE06's, which may itself be too wide."]}, "run_times": {"this_property": ["r²SCAN+rVV10 single point with electric field gradients (7 atoms, 180 k-points): 49 s on 4 vCPUs (Intel Xeon)."]}}